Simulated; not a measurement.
{"formula": "Ba2(PO4)I", "space_group": "P2_1/c", "property": "large polarons", "method": {"name": "r²SCAN, by Fröhlich's model and Feynman's solution of it, from the band masses, the Born charges and the vibrations at Γ", "program": "dft", "known_error": "In our tests on six simple semiconductors and halides, the electrons' coupling lay within 20% of the value that follows from measurements in five (listed by Devreese, arXiv:cond-mat/0004497) and was half of it in CuCl (whose measured phonon we took from memory), and holes, edges of d or f bands and compounds of Pb, Bi or Po weren't tested."}, "notes": ["Spin–orbit coupling is left out. Where an edge is made of the levels of I, other than s levels, it can change that carrier's mass severalfold, and the other values change with the mass.", "Masses are in electron masses, at the polar phonons' energy from each band edge, and α is the Fröhlich coupling. The model leaves out short-range forces, which can trap a carrier whatever its α.", "Here k is in the reciprocal vectors of the cell that is given.", "The remaining notes are on the crystal's structure and ground state.", "The gap in r²SCAN is typically 20 to 30% too narrow, by our tests.", "With spin–orbit coupling a gap in r²SCAN is usually too narrow, so it needn't be nearer the real one than the gap without."], "caution": "The crystal's structure or ground state is in some doubt; see the notes after the results.", "structure": {"cell": {"a": 9.455, "b": 9.275, "c": 8.887, "beta": 111.42}, "sites": [["Ba", "4e", 0.1588, 0.1923, 0.0398], ["Ba", "4e", 0.2492, 0.6724, 0.9503], ["P", "4e", 0.0374, 0.5559, 0.2376], ["O", "4e", 0.0654, 0.1023, 0.7064], ["O", "4e", 0.0954, 0.5828, 0.4225], ["O", "4e", 0.1166, 0.6658, 0.1644], ["O", "4e", 0.1368, 0.0843, 0.3326], ["I", "4e", 0.4956, 0.0788, 0.7559]], "relaxed_in": "r²SCAN", "starting_structure": "a calculated one from the Materials Project"}, "values": {"electron_frohlich_coupling": 3.35, "electron_polaron_binding_meV": 104, "electron_polaron_mass_m_e": 1.1, "hole_frohlich_coupling": 8.09, "hole_polaron_binding_meV": null, "hole_polaron_mass_m_e": null, "mean_longitudinal_polar_phonon_meV": 30}, "ground_state": {"method": "r²SCAN", "program": "dft", "energy_above_hull_meV_per_atom": 0, "magnetic_order": "none"}, "notes_on_the_results": {"notes": ["ε∞ is 3.01 and ε₀ is 7.87, and 1/ε∞ − 1/ε₀, as a mean over directions, is 0.204. The longitudinal polar modes that screen most lie between 9 and 128 meV. One mean stands for them only roughly.", "Electrons, at Γ: the conductivity mass is 0.50, and α uses ⟨√m⟩² = 0.50. Summed over the polar modes, α is 3.35, and with a mean phonon of 30 meV the length √(ħ/2mω) is 16.0 Å. The polaron is bound by 104 meV, and its mass is 1.1.", "Holes, at the zone-boundary point k = (0.5, 0, 0): the conductivity mass is 2.3, and α uses ⟨√m⟩² = 3.0. Summed over the polar modes, α is 8.09, and with a mean phonon of 30 meV the length √(ħ/2mω) is 6.6 Å. The polaron is bound by 293 meV, and its mass is 150. With the band's anisotropy, the coupling adds to the polaron's mass, to first order, as α = 11.83 would in a round band. By direction and band, the masses run from about 0.80 to 13 or more, so one mass stands for them only roughly. The polaron's binding and mass count as no value, since so strongly coupled a carrier may well trap itself and hop, which a large polaron's model doesn't describe. The conductivity mass and the polaron's mass are unsure, since they depend on how the band is interpolated and averaged between the calculated directions. At Γ the valence bands are within 0.03 eV of this edge, which a parabola with that conductivity mass wouldn't be, so the holes' values are rough.", "Each band within 0.12 eV of an edge is calculated out to 0.4 Å⁻¹ from it, and interpolated smoothly between the calculated directions. The conductivity mass is from the carriers' mean squared speed in those bands, by Boltzmann's weights. Their kT is set to two fifths of the phonons' energy, so that a parabolic band's current would be carried at that energy.", "For the coupling and the range of masses, a band is taken as a parabola in each direction, which understates α and the polaron's mass where it flattens further out. Where it doesn't reach the phonons' energy, the parabola is fitted where it comes nearest to that, and is rough. In the coupling, a split-off band counts by its Boltzmann factor at 300 K, or is left out if it's over 0.04 eV away and flat in some direction. A polaron's mass is the conductivity mass times the factor that Feynman's whole solution gives for the ellipsoid that best fits its band.", "The remaining notes are on the crystal's structure and ground state.", "The ground state's band edges weren't searched for again with spin–orbit coupling, so its gap with that may be too wide."]}, "run_times": {"this_property": ["r²SCAN DFPT Γ-point phonons, permittivity and Born charges with their ground state (32 atoms, 16 k-points, further k-points of its own for the field's response): 4.2 min on 16 vCPUs (Intel Xeon).", "r²SCAN single point with band energies, 4 runs (32 atoms, 16 k-points): from 8 s (bands at 10 k-points) to 2.3 min (bands at 105 k-points) on 16 vCPUs, summing to 3.5 min.", "Together these used 2.1 vCPU-hours."]}}